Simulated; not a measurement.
{"series": "the step X–H + H in a bond of the channel → bare X + H₂, in a cell of charge +1 (X is the site's own atom), at the dangling bonds in a stack of SiO₂ on 4H-SiC(11-20)", "what_changes": "the site", "about": "These values are gathered from the members' own records, and the series may have further members that aren't given here. A pair of members is compared in the methods that have both. The methods disagree on it if two put it in opposite orders, each by more than any stated margin, and it's otherwise too close to tell if one is within that margin. Signs are counted likewise. A percentage is null where the mean size is within the margin. Agreement between methods doesn't show that they're right.", "quantities": [{"quantity": "the barrier from the start, in eV", "methods_and_checks": ["Plane-wave PAW DFT, with waves that fade out about a cutoff of 510 eV and end at 561, the one k-point (¼, ¼, ¼) and 0.01 eV of Gaussian smearing. A learned potential proposed each route, and r²SCAN and HSE06 each relaxed its ends and its elastic band, unless a member's note says otherwise. The other hybrids are single points on HSE06's path, and the other functionals on r²SCAN's. Each member has its own lowest route, so the partner atoms can differ, as well as what the series changes. A route has a start and an end. Each is this route's own local minimum, with the reactants or the products side by side, and their lowest form can lie well under it. A site alone was relaxed once from the clean stack's structure, with no search for lower forms. Against 10 measured activation energies of H₂'s reaction with dangling bonds and of the H's loss, with zero-point terms, HSE06 was 0.35 eV off on average (16% of their size). That missed our marks, but beat predicting no change between like cases. The others' mean misses were: HISS 0.36 eV (17%), r²SCAN 0.39 eV (18%). At the Si and Ge of a channel, its barriers counted from H₂ in the gas were on average 0.33 eV too low (21%), and its energies to free an H atom 0.48 eV too high (18%). Some of the measured barriers count from H₂ dissolved in the oxide, which could move that first error by 0.1 eV (6%) either way. Those are all in Si, SiGe, SiC or SiO₂, and no other material's, passivant's or step's energy was checked. "], "members": [{"member": "a dangling bond on Si, backed by three C, at H162, 0.8 Å into the 4H-SiC from interface 1, 4H-SiC(11-20) under SiO₂", "note": "In HSE06 and r²SCAN H249 starts on C148 alone, and not midway in a bond. In HSE06 and r²SCAN the end's H₂ is stretched, so it is bound to the site and not free. In HSE06 and r²SCAN an atom over 5 Å away moves by over 0.4 Å between the ends, so the energies may include a change in the stack itself.", "HSE06": 1.07, "HISS": 1.27, "r²SCAN": 1.06}, {"member": "a dangling bond on Si, backed by three C, at H164, 0.8 Å into the 4H-SiC from interface 2, 4H-SiC(11-20) under SiO₂", "note": "In HSE06 and r²SCAN the program warned that an end may lie above its minimum, which would make the barrier from it too low. In HSE06 and r²SCAN the top still has the end's bonds unstretched. They change between other images, where a top of their own wasn't climbed, and could be higher. In HSE06 the path passes a well of at least 0.66 eV, so it is more than one step, and only one of its tops was climbed. In HSE06 the path dips at least 0.59 eV under its start on that side of the top, so the barrier from that dip is higher. In r²SCAN the path passes a well of at least 0.70 eV, so it is more than one step, and only one of its tops was climbed. In r²SCAN the path dips at least 0.62 eV under its start on that side of the top, so the barrier from that dip is higher.", "HSE06": 0.87, "HISS": 0.92, "r²SCAN": 0.78}], "agreement": {"margin": 0.05, "all methods": {"on_each_member's_sign": {"agree": 2, "disagree": 0}, "on_each_pair's_order": {"agree": 1, "disagree": 0}}, "HISS against HSE06": {"on_each_member's_sign": {"agree": 2, "disagree": 0}, "on_each_pair's_order": {"agree": 1, "disagree": 0}, "mean_difference": 0.125, "mean_absolute_difference_as_percent_of_the_mean_size": 12.9, "mean_absolute_difference_in_changes_between_members_as_percent_of_their_mean_size": 75.0}, "r²SCAN against HSE06": {"on_each_member's_sign": {"agree": 2, "disagree": 0}, "on_each_pair's_order": {"agree": 1, "disagree": 0}, "mean_difference": -0.05, "mean_absolute_difference_as_percent_of_the_mean_size": 5.2, "mean_absolute_difference_in_changes_between_members_as_percent_of_their_mean_size": 40.0}}}, {"quantity": "the reverse barrier, in eV", "methods_and_checks": ["Plane-wave PAW DFT, with waves that fade out about a cutoff of 510 eV and end at 561, the one k-point (¼, ¼, ¼) and 0.01 eV of Gaussian smearing. A learned potential proposed each route, and r²SCAN and HSE06 each relaxed its ends and its elastic band, unless a member's note says otherwise. The other hybrids are single points on HSE06's path, and the other functionals on r²SCAN's. Each member has its own lowest route, so the partner atoms can differ, as well as what the series changes. A route has a start and an end. Each is this route's own local minimum, with the reactants or the products side by side, and their lowest form can lie well under it. A site alone was relaxed once from the clean stack's structure, with no search for lower forms. Against 10 measured activation energies of H₂'s reaction with dangling bonds and of the H's loss, with zero-point terms, HSE06 was 0.35 eV off on average (16% of their size). That missed our marks, but beat predicting no change between like cases. The others' mean misses were: HISS 0.36 eV (17%), r²SCAN 0.39 eV (18%). At the Si and Ge of a channel, its barriers counted from H₂ in the gas were on average 0.33 eV too low (21%), and its energies to free an H atom 0.48 eV too high (18%). Some of the measured barriers count from H₂ dissolved in the oxide, which could move that first error by 0.1 eV (6%) either way. Those are all in Si, SiGe, SiC or SiO₂, and no other material's, passivant's or step's energy was checked. "], "members": [{"member": "a dangling bond on Si, backed by three C, at H162, 0.8 Å into the 4H-SiC from interface 1, 4H-SiC(11-20) under SiO₂", "note": "In HSE06 and r²SCAN H249 starts on C148 alone, and not midway in a bond. In HSE06 and r²SCAN the end's H₂ is stretched, so it is bound to the site and not free. In HSE06 and r²SCAN an atom over 5 Å away moves by over 0.4 Å between the ends, so the energies may include a change in the stack itself.", "HSE06": 0.84, "HISS": 0.98, "r²SCAN": 0.78}, {"member": "a dangling bond on Si, backed by three C, at H164, 0.8 Å into the 4H-SiC from interface 2, 4H-SiC(11-20) under SiO₂", "note": "In HSE06 and r²SCAN the program warned that an end may lie above its minimum, which would make the barrier from it too low. In HSE06 and r²SCAN the top still has the end's bonds unstretched. They change between other images, where a top of their own wasn't climbed, and could be higher. In HSE06 the path passes a well of at least 0.66 eV, so it is more than one step, and only one of its tops was climbed. In HSE06 the path dips at least 0.59 eV under its start on that side of the top, so the barrier from that dip is higher. In r²SCAN the path passes a well of at least 0.70 eV, so it is more than one step, and only one of its tops was climbed. In r²SCAN the path dips at least 0.62 eV under its start on that side of the top, so the barrier from that dip is higher.", "HSE06": 1.16, "HISS": 1.21, "r²SCAN": 1.18}], "agreement": {"margin": 0.05, "all methods": {"on_each_member's_sign": {"agree": 2, "disagree": 0}, "on_each_pair's_order": {"agree": 1, "disagree": 0}}, "HISS against HSE06": {"on_each_member's_sign": {"agree": 2, "disagree": 0}, "on_each_pair's_order": {"agree": 1, "disagree": 0}, "mean_difference": 0.095, "mean_absolute_difference_as_percent_of_the_mean_size": 9.5, "mean_absolute_difference_in_changes_between_members_as_percent_of_their_mean_size": 28.1}, "r²SCAN against HSE06": {"on_each_member's_sign": {"agree": 2, "disagree": 0}, "on_each_pair's_order": {"agree": 1, "disagree": 0}, "mean_difference": -0.02, "mean_absolute_difference_as_percent_of_the_mean_size": 4.0, "mean_absolute_difference_in_changes_between_members_as_percent_of_their_mean_size": 25.0}}}, {"quantity": "the reaction energy, in eV", "methods_and_checks": ["Plane-wave PAW DFT, with waves that fade out about a cutoff of 510 eV and end at 561, the one k-point (¼, ¼, ¼) and 0.01 eV of Gaussian smearing. A learned potential proposed each route, and r²SCAN and HSE06 each relaxed its ends and its elastic band, unless a member's note says otherwise. The other hybrids are single points on HSE06's path, and the other functionals on r²SCAN's. Each member has its own lowest route, so the partner atoms can differ, as well as what the series changes. A route has a start and an end. Each is this route's own local minimum, with the reactants or the products side by side, and their lowest form can lie well under it. A site alone was relaxed once from the clean stack's structure, with no search for lower forms. Against 10 measured activation energies of H₂'s reaction with dangling bonds and of the H's loss, with zero-point terms, HSE06 was 0.35 eV off on average (16% of their size). That missed our marks, but beat predicting no change between like cases. The others' mean misses were: HISS 0.36 eV (17%), r²SCAN 0.39 eV (18%). At the Si and Ge of a channel, its barriers counted from H₂ in the gas were on average 0.33 eV too low (21%), and its energies to free an H atom 0.48 eV too high (18%). Some of the measured barriers count from H₂ dissolved in the oxide, which could move that first error by 0.1 eV (6%) either way. Those are all in Si, SiGe, SiC or SiO₂, and no other material's, passivant's or step's energy was checked. "], "members": [{"member": "a dangling bond on Si, backed by three C, at H162, 0.8 Å into the 4H-SiC from interface 1, 4H-SiC(11-20) under SiO₂", "note": "In HSE06 and r²SCAN H249 starts on C148 alone, and not midway in a bond. In HSE06 and r²SCAN the end's H₂ is stretched, so it is bound to the site and not free. In HSE06 and r²SCAN an atom over 5 Å away moves by over 0.4 Å between the ends, so the energies may include a change in the stack itself.", "HSE06": 0.23, "HISS": 0.28, "r²SCAN": 0.28}, {"member": "a dangling bond on Si, backed by three C, at H164, 0.8 Å into the 4H-SiC from interface 2, 4H-SiC(11-20) under SiO₂", "note": "In HSE06 and r²SCAN the program warned that an end may lie above its minimum, which would make the barrier from it too low. In HSE06 and r²SCAN the top still has the end's bonds unstretched. They change between other images, where a top of their own wasn't climbed, and could be higher. In HSE06 the path passes a well of at least 0.66 eV, so it is more than one step, and only one of its tops was climbed. In HSE06 the path dips at least 0.59 eV under its start on that side of the top, so the barrier from that dip is higher. In r²SCAN the path passes a well of at least 0.70 eV, so it is more than one step, and only one of its tops was climbed. In r²SCAN the path dips at least 0.62 eV under its start on that side of the top, so the barrier from that dip is higher.", "HSE06": -0.3, "HISS": -0.29, "r²SCAN": -0.4}], "agreement": {"margin": 0.05, "all methods": {"on_each_member's_sign": {"agree": 2, "disagree": 0}, "on_each_pair's_order": {"agree": 1, "disagree": 0}}, "HISS against HSE06": {"on_each_member's_sign": {"agree": 2, "disagree": 0}, "on_each_pair's_order": {"agree": 1, "disagree": 0}, "mean_difference": 0.03, "mean_absolute_difference_as_percent_of_the_mean_size": 11.3, "mean_absolute_difference_in_changes_between_members_as_percent_of_their_mean_size": 7.5}, "r²SCAN against HSE06": {"on_each_member's_sign": {"agree": 2, "disagree": 0}, "on_each_pair's_order": {"agree": 1, "disagree": 0}, "mean_difference": -0.025, "mean_absolute_difference_as_percent_of_the_mean_size": 28.3, "mean_absolute_difference_in_changes_between_members_as_percent_of_their_mean_size": 28.3}}}]}